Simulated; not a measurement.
{"formula": "SrTiGe3", "space_group": "P6_3/mmc", "property": "optical response and colour of a metal", "method": {"name": "r²SCAN", "program": "dft", "known_error": "In our tests on 21 metals, its reflectance near 633 nm missed the measured one by 4 percentage points in the median, but by 19 to 28 in copper, TiN and AuAl₂, and in an earlier test by 38 in VN."}, "notes": ["The spectrum is that of independent particles, without local fields or spin–orbit coupling. The free electrons' damping isn't calculated, but taken as 0.1 eV. The transitions between bands are smeared by 0.1 eV, and their lifetimes, which would smooth peaks and dips, are left out.", "A reflectance is a flat surface's at normal incidence, and the colour is that of its mirror reflection in daylight. They and ε are means over polarisations. The film is free-standing and has that mean ε, and the sunlight is AM1.5G. The sphere is far smaller than the wavelength, and a value for a range is a mean over photon energy. The dip is the lowest clear local minimum from 390 to 750 nm, and its place is only rough.", "These are the figures of the magnetic order that is given, and can change much with that order. The plasma energy and colour can be far off if the moments are false.", "The lowest plasmon is taken as the first energy at which ε₁ rises through zero with an ε₂ under 2, or under 5 if that zero is sharp. The strongest peak of energy loss can lie far higher. Over 8 eV ε₁ often grazes zero, so the plasmon can be many eV wide, and another zero could have counted. Its energy hasn't been tested against measurement."], "caution": "The crystal's structure or ground state is in some doubt; see the notes after the results.", "structure": {"cell": {"a": 6.323, "c": 6.07}, "sites": [["Sr", "2c", "1/3", "2/3", 0.25], ["Ti", "2a", 0, 0, 0], ["Ge", "6h", 0.8019, 0.6038, 0.25]], "relaxed_in": "r²SCAN", "starting_structure": "a calculated one from the Alexandria database"}, "values": {"unscreened_plasma_energy_of_free_electrons_eV": 2.19, "least_unscreened_plasma_energy_over_polarisations_eV": 2.09, "polarisation_of_plasmon_and_onset": "none, as they are those of the mean ε", "lowest_plasmon_eV": 15.19, "interband_onset_eV": null, "reflectance_percent": {"450 nm": 48, "550 nm": 49, "633 nm": 47, "650 nm": 48}, "permittivity_at_633_nm": {"ε1": 5.6, "ε2": 16}, "dip_in_reflectance": {"wavelength_nm": 610, "reflectance_percent": 46}, "interband_ε2": {"0.5 eV": 36, "0.75 eV": 34, "1 eV": 29, "1.25 eV": 29, "1.5 eV": 22, "2 eV": 16, "3 eV": 18, "5 eV": 7.2}, "colour_CIELAB": {"L*": 75, "a*": -3, "b*": 0, "C*": 3}, "sunlight_absorbed_by_an_opaque_piece_percent": 48, "daylight_through_a_10_nm_film_percent": 24, "width_of_hyperbolic_range_eV": 0.0, "absorption_of_a_small_sphere_in_water_um2_per_um3": {"400 to 700 nm": 12, "700 to 1350 nm": 4.8}, "mean_interband_ε2_from_800_to_2500_nm": 30}, "ground_state": {"method": "r²SCAN", "program": "dft", "energy_above_hull_meV_per_atom": 76, "magnetic_order": "ferromagnetic", "kind_of_order_is_decided_in_this_method": false}, "notes_on_the_results": {"notes": ["The free electrons' plasma energy is 2.19 eV (2.2 across c and 2.1 along c). The mean ε₁ first rises through zero at 0.37 eV, but with an ε₂ of 49 that is too damped to count as a plasmon. The lowest zero that is sharp, or has little loss, is the plasmon at 15.19 eV.", "Up to 8 eV, the mean ε₂ of the transitions between bands has a local peak of 21 at 3.2 eV. It is already over 1 at 0.3 eV, the lowest energy that is looked at, so no onset is given. A clear window, in which it stays under 1 just above the plasmon, is looked for only where the plasmon lies under 5 eV.", "At 633 nm, depending on the polarisation, it reflects 47% across c and 45% along c, a contrast of 2 points.", "Between 0.5 and 5 eV, a small sphere of it in water absorbs with its most prominent peak at 4.31 eV, where its cross-section for each volume is 61 μm² per μm³ and ε is −2.2 + 4.5i for the polarisation that absorbs most. The sphere's plasmon needs ε₁ near −3.5 and a small ε₂.", "From 5.00 eV to 6.24 eV, ε₁ is negative for one polarisation and positive for another, and that is the widest of several such stretches. But to count as hyperbolic it has to be larger in size than ε₂ in both, and no such range is 0.05 eV wide. Within that stretch it comes nearest at 5.20 eV, where ε is −3.2 + 8.3i across c and 1.0 + 5.6i along c.", "The remaining notes are on the crystal's structure and ground state.", "The magnetic order is undecided, since the lowest states are too close to rank with confidence. DFT often gives a metal weak moments that the real one lacks, so this one's may not be real."]}, "run_times": {"this_property": ["r²SCAN single point with independent-particle optics (10 atoms, 8×8×8 k-mesh, 146 bands, k·p interpolation between the k-points, spin-polarised): 3.2 min on 4 vCPUs (AMD EPYC)."]}}